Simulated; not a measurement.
{"formula": "Cs6K3GaSb4", "space_group": "P6_3/mmc", "property": "band gap", "method": {"name": "HSE06, without phonons or spin–orbit coupling, but for the values that name the coupling", "program": "dft", "known_error": "In our tests on 150 semiconductors to which it gave 1 to 4 eV, HSE06 missed the measured gap by 0.3 eV on average, and was up to about 1 eV too narrow in ionic ones."}, "notes": ["The change that spin–orbit coupling makes to the gap is from HSE06 made self-consistent with it.", "In our tests on 16 gaps under 4 eV, HSE06 with the coupling was 0.2 eV narrower than measured on average, and it can be 1 eV narrower in an ionic crystal."], "structure": {"cell": {"a": 10.93, "c": 11.45}, "sites": [["Cs", "12k", 0.2098, 0.4196, 0.5406], ["K", "6h", 0.1191, 0.2382, 0.25], ["Ga", "2c", "1/3", "2/3", 0.25], ["Sb", "2a", 0, 0, 0], ["Sb", "6h", 0.4731, 0.9462, 0.25]], "relaxed_in": "r²SCAN+rVV10", "starting_structure": "a measured one from the Crystallography Open Database"}, "values": {"band_gap_eV": 1.4, "gap_type": "direct", "valence_top_at": "Γ", "conduction_bottom_at": "Γ", "least_direct_gap_eV": 1.4, "band_gap_with_spin_orbit_eV": 1.34, "least_direct_gap_with_spin_orbit_eV": 1.34}, "ground_state": {"method": "r²SCAN+rVV10", "program": "dft", "energy_above_hull_meV_per_atom": 0, "band_gap_eV": 1.04, "band_gap_with_spin_orbit_eV": 0.99, "magnetic_order": "none"}, "run_times": {"this_property": ["HSE06 single point with band energies (28 atoms, 2×2×2 k-mesh, bands at 2 k-points): 33 s on 32 vCPUs (AMD EPYC).", "HSE06 single point (28 atoms, 2×2×2 k-mesh): 22 s on 32 vCPUs (AMD EPYC).", "HSE06+SOC single point (28 atoms, 2×2×2 k-mesh): 1.7 min on 32 vCPUs (AMD EPYC).", "Together these used 85 vCPU-minutes."]}}